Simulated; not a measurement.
{"formula": "BaSrZn", "space_group": "I4mm", "property": "surface energy and work function", "of": {"face": "(1 0 3)", "terminations": ["half a plane of Sr, with Zn at 0.44 Å beneath it as cut", "half a plane of Sr, with Ba at 2.40 Å beneath it as cut"]}, "method": {"name": "r²SCAN on a slab", "program": "dft", "known_error": "In our r²SCAN tests on four faces of Fe and Ni, work functions were 0.25 to 1.0 eV too low, and Fe's mean surface energy matched measurement; other magnets' are untested."}, "notes": ["The slab was started in the crystal's magnetic order, and no other was tried at the face.", "The surface stress is rough: in our test on one face of a metal, it went from 0.8 to 1.9 N/m with the mesh and the thickness.", "Layers, chains or molecules can stay where the learned potential left them, with forces under the limit, so the outer atoms' moves are unsure.", "The cut leaves half of one plane on each side, and a face that ends in a whole plane can have very different values.", "The slab's two sides differ, so its energy and stress are their means, and any pair of numbers is in the order of the terminations.", "The slab is bare and stoichiometric. A learned potential (PET-OMat) chose its cut and starting positions, from which r²SCAN relaxed it, with its middle held. A reconstruction may have been missed, and no other thickness was tried."], "caution": "The crystal's structure or ground state is in some doubt; see the notes after the results.", "structure": {"cell": {"a": 4.053, "c": 14.875}, "sites": [["Ba", "2a", 0, 0, 0], ["Sr", "2a", 0, 0, 0.2548], ["Zn", "2a", 0, 0, 0.6352]], "relaxed_in": "r²SCAN", "starting_structure": "a calculated one from the Open Quantum Materials Database", "slab": {"atoms": 24, "thickness_A": 12.6, "surface_cell": {"a": 4.05, "b": 19.21, "gamma": 90.0}}}, "values": {"mean_surface_energy_J_per_m2": 0.52, "work_function_eV": [2.63, 2.53], "mean_tensile_surface_stress_averaged_over_directions_N_per_m": 0.1, "outer_atoms_move_out_from_slab_middle_A": [{"Sr": -0.1}, {"Sr": -0.16}]}, "ground_state": {"method": "r²SCAN", "program": "dft", "energy_above_hull_meV_per_atom": 4, "magnetic_order": "ferromagnetic", "kind_of_order_is_decided_in_this_method": false}, "notes_on_the_results": {"notes": ["The cut breaks 5.1 Ba–Zn (3.50 Å), 5.1 Sr–Zn (3.37 Å), 2.6 Ba–Ba (4.05 Å), 2.6 Sr–Sr (4.05 Å) and 1.3 Ba–Sr (3.79 Å) bonds per nm², for the two new faces together.", "Another cut of this face gives 0.47 J/m², as the mean of its two sides.", "The remaining notes are on the crystal's structure and ground state.", "The magnetic order is undecided, since no order with opposed spins was tried. DFT often gives a metal weak moments that the real one lacks, so this one's may not be real."]}, "run_times": {"this_property": ["The learned potential PET-OMat, first guess at the structure, which DFT may not use (3 atoms): 10 s on 4 vCPUs (AMD EPYC).", "The learned potential PET-OMat, screening and relaxations of candidate slabs, 3 runs (at most 96 atoms): from 26 s (1 face) to 74 s (12 faces) on 16 vCPUs, summing to 2.2 min.", "r²SCAN relaxation in a fixed cell, 5 runs (spin-polarised, cell with vacuum): from 14 s (6 atoms, 81 k-points, 3 steps) to 20 min (24 atoms, 18 k-points, 5 steps) on 16 vCPUs, summing to 29 min.", "r²SCAN single point, 4 runs (spin-polarised): from 4.1 min (6 atoms, 196 k-points, cell with vacuum) to 18 min (3 atoms, 1,666 k-points) on 4 vCPUs (Intel Xeon), summing to 48 min.", "r²SCAN single point, 6 runs (spin-polarised): from 57 s (6 atoms, 882 k-points) to 19 min (24 atoms, 42 k-points, cell with vacuum) on 16 vCPUs, summing to 42 min.", "Together these used 23 vCPU-hours.", "These runs were for 5 cuts of its faces together."]}}